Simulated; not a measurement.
{"formula": "Hg2AuAlSe4", "space_group": "I-42m", "property": "band gap", "method": {"name": "HSE06, without phonons or spin–orbit coupling, but for the values that name the coupling", "program": "dft", "known_error": "In our tests on 27 semiconductors to which it gave under 1 eV, HSE06 missed the measured gap by 0.2 eV on average."}, "notes": ["The change that spin–orbit coupling makes to the gap is from HSE06 made self-consistent with it.", "In our tests on 16 gaps under 4 eV, HSE06 with the coupling was 0.2 eV narrower than measured on average, and it can be 1 eV narrower in an ionic crystal."], "caution": "Some of these results are doubtful; see the notes after them.", "structure": {"cell": {"a": 5.987, "c": 11.775}, "sites": [["Hg", "4d", 0, 0.5, 0.25], ["Au", "2a", 0, 0, 0], ["Al", "2b", 0, 0, 0.5], ["Se", "8i", 0.2358, 0.2358, 0.3864]], "relaxed_in": "r²SCAN+rVV10", "starting_structure": "a calculated one from the Alexandria database"}, "values": {"band_gap_eV": 0.39, "gap_type": "direct", "valence_top_at": "Γ", "conduction_bottom_at": "Γ", "least_direct_gap_eV": 0.39, "band_gap_with_spin_orbit_eV": 0.32, "least_direct_gap_with_spin_orbit_eV": 0.32}, "ground_state": {"method": "r²SCAN+rVV10", "program": "dft", "energy_above_hull_meV_per_atom": 81, "band_gap_eV": 0.0, "band_gap_with_spin_orbit_eV": 0.0, "magnetic_order": "none"}, "notes_on_the_results": {"notes": ["In so narrow a gap the coupling may have inverted the bands, which this calculation doesn't check.", "The remaining notes are on the crystal's structure and ground state.", "The ground state's bands, in r²SCAN+rVV10, touch or overlap only slightly, and that functional can close a real gap."]}, "run_times": {"this_property": ["HSE06 single point with band energies, 4 runs (8 atoms, 75 k-points): from 33 s (bands at 5 k-points) to 39 s (bands at 3 k-points) on 16 vCPUs (Intel Xeon), summing to 2.4 min.", "HSE06+SOC single point with band energies, 4 runs (8 atoms, 75 k-points): from 3.2 min (bands at 1 k-point) to 4.1 min (bands at 3 k-points) on 32 vCPUs (Intel Xeon), summing to 15 min.", "Together these used 8.6 vCPU-hours."]}}